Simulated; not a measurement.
{"fragment": "MoO2Cl2", "formula": "MoO2Cl2", "covered_by": "O*, 7 in the cell, or 6.2 a nm²", "face": "Mo(110)", "about": "Part of a network of reactions for the thermal atomic layer deposition of Mo on itself. The slab was cut from the crystal at rev-vdW-DF2's lattice (a = 3.149 Å), and is 6.7 Å thick, with its lowest 50% of atoms held. In rev-vdW-DF2's tests of this slab with Cl, CO and an adatom, a finer k-mesh than the energies' moved an energy of adsorption by up to 0.03 eV (1.5%), a wider cell (where the site was the same) by 0.02 eV (0.8%), and more held layers by 0.02 eV (0.9%), where the percentages are of those energies' mean size. ", "method": "Plane-wave PAW DFT in our DFT code. rev-vdW-DF2 made the structures and vibrations, from starts that learned potentials proposed, and r²SCAN+rVV10, optB88-vdW and RPBE are single points on those structures. optB88-vdW is close kin to rev-vdW-DF2, so their agreement shows little. RPBE has no dispersion, so it binds large fragments too weakly, to the slab and to each other. A star marks what is adsorbed. Energies are electronic, with no zero-point energy unless they say so. PET-MAD ran with D3 dispersion. The slab is Mo64, with its lowest 32 atoms held, in a cell of 1.12 nm² by 22.5 Å, with a dipole correction. Its k-mesh is 2×2 shifted for structures and 3×3 for energies, which are extrapolated from a Gaussian smearing of 0.2 eV. Each energy had a search for lower electronic states. rev-vdW-DF2's also tested for a magnet, and the other methods have spin only where it found one. In a bond or a structure the slab's atoms are marked (s) and the layer's (l), and z is from the slab's highest atom under the layer alone. Atoms count as bonded within 1.22 times the sum of their covalent radii plus 0.1 Å, and hollows of different stacking aren't told apart. Wavenumbers are with the slab held still, so by the reduced mass the stretch of a bond to one of its atoms is too low, by up to about half where that atom is much the lighter. The layer is held still too, so the stretch of a heavy atom's bond to one of its light atoms can be several times too low. The layer's copies are spectators, and whatever the equation names is added to them. Every structure has that same count, which stay whole on the slab but are arranged anew, and its energy is taken against the layer alone, as its own search arranged it, which needn't be the lowest way. What is added can squeeze the spectators into the rest of a small cell, which can cost more than on a wide face at this coverage. Only a metal atom that is added, bare or in a complex, may bond to spectators, and not if one of its ligands is their like. Any other bond to one counts as another species, and so as another step. Whether such a layer would form, or last at a process's temperature, isn't tested here.", "the_layer_alone_in_rev-vdW-DF2": {"copies_by_their_bonds": {"O to 3 Mo": 7}}, "known_errors": ["Against 9 binding energies of H, O and small molecules on Ru, Rh and Ir, derived from measurements, the mean absolute error was 0.33 eV (29% of the mean size) in rev-vdW-DF2, 0.49 (43%) in r²SCAN+rVV10, 0.33 (29%) in optB88-vdW and 0.29 (25%) in RPBE. In rev-vdW-DF2, all of them were too strong. RPBE's error is mostly that of NH₃ and two alkanes, which it binds too weakly or not at all. In rev-vdW-DF2, 7 differences between them of over 0.2 eV (0.61 on average) were 25% off, and 100% had the right sign. So rev-vdW-DF2 missed our pass mark (0.2 eV and 25%, with differences under 50% off and 85% right in sign). Trends between faces are barely tested. No measured case had a halogen, a precursor or a large ligand, or was on Mo or a compound.", "In all 26 whole reactions that were checked against tabulated enthalpies (of metal halides, carbonyls and RuO₄), all four methods put the way from the gaseous precursor to the film too far uphill, by a mean 1.6 to 1.9 eV a molecule (47% to 57% of the mean size). Their spread doesn't show this error, and how it's shared among the steps is unknown.", "That check is of clean faces. Among spectators only two values were checked, water's binding among O on Ru and CO's barrier to burning among O on Rh (with 0.44 of a layer, against the measured 0.5), and the mean absolute error was 0.18 eV (20% of the mean size) in rev-vdW-DF2, 0.33 (37%) in r²SCAN+rVV10, 0.18 (21%) in optB88-vdW and 0.27 (30%) in RPBE. These are too few for a pass.", "A lower arrangement may exist. A fragment that is no step's reactant has seldom had such a start.", "Of 161 random states and tops on covered faces, a search twice as long from another seed found one lower by over 0.1 eV for 29 (18%), by 1.12 eV at most, and only a higher one for 25. It found one for 1 of the 2 that had none.", "In 14 random cases with no spin in the narrower cells, VASP's r²SCAN+rVV10 gave the saddles' heights over their two ends within 0.008 eV of this program's on average (1.0% of their mean size), and 0.04 eV at worst."], "search": "The learned potential PET-MAD relaxed 56 starts, and then 32 changes to the lowest. The starts brought the free molecule down onto the layer or into a hole in it, or took its poses from the clean face, so a lower form may lie behind a barrier. Some were set aside, as it bonded to a spectator (15 starts); it broke up (8 starts). Another learned potential relaxed the lowest again. DFT relaxed 5 of the proposed structures.", "reaction": "MoO2Cl2(g) → MoO2Cl2*", "its_energy_eV": {"covered": {"rev-vdW-DF2": -3.88, "r²SCAN+rVV10": -4.43, "optB88-vdW": -3.84, "RPBE": -1.68, "range": "2.75 eV, 80% of their mean size (0.59 eV without RPBE)", "signs": "agree"}, "clean": {"rev-vdW-DF2": -4.99, "r²SCAN+rVV10": -5.57, "optB88-vdW": -4.94, "RPBE": -2.88}}, "rise_from_the_clean_face_eV": {"rev-vdW-DF2": 1.11, "r²SCAN+rVV10": 1.14, "optB88-vdW": 1.11, "RPBE": 1.2, "range": "0.09 eV, 8% of their mean size (0.03 eV without RPBE)", "signs": "agree"}, "entrance": "PET-MAD pressed the molecule through the layer onto the slab and lifted it off in several ways, and DFT relaxed only the highest point of the lowest one or two, with the height of its centre held and springs that keep its bonds from stretching far, which can raise it. A point whose layer then moved by over 0.8 Å is passed over, so the easiest way in may be lower. It lay 4.4 Å from the slab, and at -0.15 eV against the free molecule in rev-vdW-DF2. So no clear barrier over the gas was seen, but the potential may hide one further in.", "in_rev-vdW-DF2": {"bonded": "Mo to 4 Mo; Cl to 2 Mo; Cl to 1 Mo; O to 3 Mo; O to 2 Mo", "bonded_on_the_clean_face": "Mo to 4 Mo; Cl to 3 Mo; Cl to 2 Mo; O to 3 Mo; O to 2 Mo", "bonds_to_the_slab_Å": {"Mo1–Mo(s)": [2.31, 2.7, 2.96, 3.39], "Cl2–Mo(s)": [2.57, 2.75], "Cl3–Mo(s)": [2.7], "O4–Mo(s)": [2.12, 2.12, 2.17], "O5–Mo(s)": [2.09, 2.13]}, "own_bonds_Å": {"Mo1–Cl2": 2.55, "Mo1–Cl3": 2.43, "Mo1–O4": 2.11, "Mo1–O5": 1.99}, "bader_charge_e": -2.06, "bader_charges_e": {"Mo1": 1.18, "Cl2": -0.55, "Cl3": -0.55, "O4": -1.1, "O5": -1.03}, "work_function_eV": {"the_layer_alone": 5.21, "with_it": 5.41}, "wavenumbers_cm-1": "88 97 111 128 134 154 226 256 285 296 329 387 430 463 524", "to_the_nearest_spectators_Å": ["O4–O(l) 2.79", "Cl3–O(l) 2.96", "Cl2–O(l) 3.33"], "structure_Å": "Mo1 0.00 0.00 1.81; Cl2 -1.65 -1.88 2.32; Cl3 2.01 -1.08 2.65; O4 -1.84 0.91 1.30; O5 0.81 1.80 1.62; Mo(s) 0.46 -0.85 -0.29; Mo(s) -0.51 1.93 -0.01; Mo(s) 2.16 1.86 -0.02; Mo(s) -2.23 -0.82 0.05; Mo(s) -1.46 -3.30 -0.02; Mo(s) 3.02 -0.77 0.16; Mo(s) -3.24 1.85 0.01; O(l) -4.62 0.84 1.14; O(l) 3.56 0.97 1.16; O(l) -1.69 -4.99 1.13"}, "doubts": ["Some of these results are doubtful; see the notes after them."], "notes_on_the_results": {"doubts": ["In rev-vdW-DF2 1 of 5 starts of MoO2Cl2* didn't stay as they were. The lowest of those became MoO2Cl* + Cl*, 0.19 eV above the given state, which may be short-lived.", "On PET-MAD 12 of 56 starts of MoO2Cl2* broke up, so it may split where it reaches the slab, as most of those starts put it in a ready hole in the layer. Its state is only the lowest that stayed whole.", "On PET-MAD 51 of 64 starts of MoO2Cl2* on the clean face broke up, so it may split as it lands. Its state is only the lowest that stayed whole."]}, "run_times": ["a search for a fragment's layers with the learned potential PET-MAD (89 atoms): 1,288 s on 16 vCPUs (AMD EPYC).", "anneals by molecular dynamics, and relaxations with a learned potential, and not DFT (71 atoms): 128 s on one shared H100.", "relaxations with a learned potential, and not DFT, 2 runs (71 to 76 atoms): 1 to 2 s each on one shared H100.", "rev-vdW-DF2 relaxation of a slab in our DFT code, 10 runs (71 to 76 atoms): 40 to 180 s each on 16 vCPUs (AMD EPYC, Intel Xeon).", "rev-vdW-DF2 single point on a slab in our DFT code, with a search for lower electronic states, 6 runs (71 to 76 atoms): 17 to 306 s each on 16 vCPUs (AMD EPYC).", "a search for a fragment's poses with the learned potential PET-MAD (69 atoms): 303 s on 16 vCPUs (AMD EPYC).", "a search for a fragment's poses among spectators with the learned potential PET-MAD, 2 runs (76 atoms): 320 to 328 s each on 16 vCPUs (AMD EPYC).", "r²SCAN+rVV10 single point on a slab in our DFT code, with a search for lower electronic states, 4 runs (71 to 76 atoms): 104 to 168 s each on 16 vCPUs (AMD EPYC).", "optB88-vdW single point on a slab in our DFT code, with a search for lower electronic states, 4 runs (71 to 76 atoms): 41 to 49 s each on 16 vCPUs (AMD EPYC).", "RPBE single point on a slab in our DFT code, with a search for lower electronic states, 4 runs (71 to 76 atoms): 32 to 45 s each on 16 vCPUs (AMD EPYC).", "rev-vdW-DF2 force constants of an adsorbate by finite differences in our DFT code (76 atoms): 352 s on 16 vCPUs (AMD EPYC).", "rev-vdW-DF2 relaxation with a molecule's height held in our DFT code, with the learned potential PET-MAD choosing the steps, 2 runs (76 atoms): 139 to 206 s each on 16 vCPUs (AMD EPYC)."]}